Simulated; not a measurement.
{"formula": "LiGaS2", "space_group": "Pna2_1", "property": "relaxed structure and ground state", "method": {"name": "PBE", "program": "VASP 6.6.1", "in_general": "The crystal is relaxed with density functional theory in VASP, a plane-wave PAW code, using PBE, a GGA functional, with spin. DFT starts from a learned potential's guess (PET-MAD or PET-OMat) where that lies near the starting structure, and from the starting structure too where the guess goes far. A few collinear magnetic orders are tried wherever a moment survives, and the relaxation keeps the starting symmetry unless such an order lowers it. All this is at 0 K, for perfectly ordered crystals, without zero-point energy, spin–orbit coupling, a Hubbard U or long-range dispersion forces. VASP gives the energies, forces and stresses, and our own optimiser moves the atoms and the cell, with the stress corrected for the finite cutoff."}, "values": {"volume_Å3_per_atom": 20.61, "density_g_per_cm3": 2.84, "formation_energy_eV_per_atom": -1.034, "band_gap_eV": 2.94, "least_direct_gap_eV": 2.94, "magnetic_order": "none"}, "structure": {"cell": {"a": 6.598, "b": 7.93, "c": 6.303}, "sites": [["Li", "4a", 0.0864, 0.1226, 0], ["Ga", "4a", 0.0733, 0.626, 0.0033], ["S", "4a", 0.067, 0.6172, 0.3702], ["S", "4a", 0.0941, 0.1353, 0.3884]], "relaxed_in": "PBE", "starting_structure": "a measured one from the Crystallography Open Database", "before_relaxation": {"space_group": "Pna2_1", "cell": {"a": 6.513, "b": 7.863, "c": 6.218}, "sites": [["Li", "4a", 0.083, 0.123, 0], ["Ga", "4a", 0.0735, 0.626, 0.0068], ["S", "4a", 0.0662, 0.6164, 0.3734], ["S", "4a", 0.0944, 0.1367, 0.392]]}}, "measured": ["Measured at an unlisted temperature: a = 6.513 Å, b = 7.863 Å and c = 6.218 Å (Isaenko et al., Crystal Research and Technology 38, 379, 2003; COD 1531588). The relaxed volume is 3.6% larger. In the measured cell, the relaxed fractional coordinates put every atom within 0.03 Å of its measured place."], "notes_on_the_results": {"notes": ["Relaxed LiGaS₂: space group Pna2_1, 16 atoms in the primitive cell, 20.61 Å³ per atom, 2.84 g/cm³", "Neighbours: Li has 4 S at 2.43 to 2.47 Å [LiS₄ tetrahedron, angles 107 to 114°]. Ga has 4 S (1 at 2.30 and 3 at 2.31 Å) [GaS₄ tetrahedron]. S1 has 2 Ga at 2.30 and 2.31 Å and 2 Li at 2.43 and 2.44 Å. S2 has 2 Ga at 2.31 Å and 2 Li at 2.45 and 2.47 Å. The shortest Li–Ga distance is 3.77 Å, Ga–Ga 3.84 Å and Li–Li 3.87 Å.", "Formation energy: −1.034 eV per atom, from bcc Li (space group Im-3m), α-Ga (space group Cmce) and orthorhombic S₈ (space group Fddd).", "Magnetism: no moments survive from a start with parallel spins.", "Band gap (PBE): 2.94 eV, direct, at Γ."]}, "run_times": {"this_calculation": ["VASP, PBE single point, 2 runs (16 atoms): 35 s (3×3×3 k-mesh, spin-polarised, light settings) and 41 s (72 k-points) on 32 vCPUs (AMD EPYC).", "The learned potential PET-OMat, finite-difference Hessian to precondition DFT's relaxation (16 atoms): 9 s on 4 vCPUs (AMD EPYC).", "VASP, PBE relaxation (16 atoms, 3×3×3 k-mesh, 3 steps): 44 s on 32 vCPUs (AMD EPYC).", "VASP, PBE single point with band energies (16 atoms, 36 k-points, bands at 59 k-points): 62 s on 32 vCPUs (Intel Xeon).", "Together these used 98 vCPU-minutes."]}}